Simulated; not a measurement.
{"formula": "CuMg4Al9Si9O36", "space_group": "P2", "property": "band gap under pressure", "method": {"name": "r²SCAN, from cells of slightly less and more volume with the shape and atoms relaxed, at 0 K", "program": "dft", "known_error": "In our tests of r²SCAN on nine mostly stiff crystals without moments, the gap's dE/d ln V was on average 1.0 eV from the measured one and its dE/dP 7 meV per GPa, though a soft crystal's error per GPa can be many times that."}, "notes": ["The remaining notes are on the crystal's structure and ground state.", "r²SCAN binds monovalent Cu in oxides too weakly against divalent Cu and the metal, by about 0.1 eV for each Cu atom in our test against measurement. So it makes Cu₂O unstable against CuO and Cu, though the real one is stable.", "r²SCAN puts Cu's and Ag's filled d levels too high, so such a compound's gap is typically 0.8 to 1.5 eV too narrow, and can close."], "caution": "Some of these results are doubtful; see the notes after them.", "values": {"gap_slope_with_pressure_meV_per_GPa": 5.6, "gap_slope_with_log_volume_eV": -0.72, "least_direct_gap_slope_with_log_volume_eV": -0.72, "hydrostatic_bulk_modulus_GPa": 128}, "structure": {"cell": {"a": 9.725, "b": 9.417, "c": 9.75, "beta": 119.55}, "sites": [["Cu", "1a", 0, -0.0159, 0], ["Mg", "2e", 0.3398, 0.7351, 0.6769], ["Mg", "2e", 0.3415, 0.2375, 0.6793], ["Al", "1b", 0, 0.2357, 0.5], ["Al", "1b", 0, 0.7375, 0.5], ["Al", "1c", 0.5, 0.2387, 0], ["Al", "1d", 0.5, 0.2413, 0.5], ["Al", "1d", 0.5, 0.7332, 0.5], ["Al", "2e", 0.2576, 0.4868, 0.8923], ["Al", "2e", 0.3541, 0.9868, 0.1014], ["Si", "1c", 0.5, 0.7355, 0], ["Si", "2e", 0.0959, 0.9864, 0.7279], ["Si", "2e", 0.1158, 0.4883, 0.3866], ["Si", "2e", 0.2743, 0.9856, 0.392], ["Si", "2e", 0.3728, 0.4872, 0.2681], ["O", "2e", 0.0598, 0.4968, 0.7551], ["O", "2e", 0.0931, 0.9838, 0.3504], ["O", "2e", 0.1371, 0.1272, 0.6579], ["O", "2e", 0.1389, 0.8449, 0.6594], ["O", "2e", 0.1425, 0.3437, 0.4909], ["O", "2e", 0.147, 0.629, 0.4988], ["O", "2e", 0.1678, 0.9865, 0.9191], ["O", "2e", 0.2466, 0.4893, 0.3311], ["O", "2e", 0.2824, 0.9781, 0.2326], ["O", "2e", 0.2915, 0.4879, 0.0831], ["O", "2e", 0.3469, 0.3421, 0.8592], ["O", "2e", 0.3532, 0.1288, 0.4934], ["O", "2e", 0.354, 0.6404, 0.8721], ["O", "2e", 0.3576, 0.8469, 0.502], ["O", "2e", 0.4673, 0.834, 0.1182], ["O", "2e", 0.4765, 0.1297, 0.1331], ["O", "2e", 0.4838, 0.3471, 0.3462], ["O", "2e", 0.4842, 0.6281, 0.3453]], "relaxed_in": "r²SCAN", "starting_structure": "a calculated one from the Materials Project"}, "ground_state": {"method": "r²SCAN", "program": "dft", "energy_above_hull_meV_per_atom": 36, "band_gap_eV": 2.61, "magnetic_order": "none"}, "notes_on_the_results": {"notes": ["With 2% less and more volume (steps of 0.02 in ln V), and the shape and atoms relaxed, the pressure changes by +2.65 and −2.47 GPa, which is a bulk modulus of 128 GPa. Each 1% of volume changes a by 0.32%, b by 0.36% and c by 0.30%, and the angles too.", "The r²SCAN gap changes by +13 meV when squeezed and by −16 meV when stretched, so dE/d ln V is −0.72 eV and dE/dP is 5.6 meV per GPa.", "The gap stays direct, so the least direct gap has nearly the same slope.", "A slope of under 1 eV in the volume is within the method's error, so even its sign is unsure."]}, "run_times": {"this_property": ["r²SCAN relaxation in a fixed cell, 7 runs (59 atoms, 60 k-points): from 61 s (3 steps) to 3.1 min (5 steps) on 16 vCPUs, summing to 15 min.", "r²SCAN single point with band energies, 3 runs (59 atoms, 16 k-points, bands at 67 k-points): 85 to 95 s each on 16 vCPUs (Intel Xeon), summing to 4.5 min.", "Together these used 5.2 vCPU-hours."]}}